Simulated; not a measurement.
{"formula": "Ag2HgSnTe2Se2", "space_group": "Fmm2", "property": "dielectric response", "method": {"name": "r²SCAN perturbation theory for the field, and r²SCAN+rVV10 finite displacements for the vibrations, at 0 K", "program": "dft", "known_error": "In our tests against measurements, in r²SCAN, electronic permittivities were typically 5% off (81 crystals)."}, "notes": ["HSE06, or a U, can also open a gap in a crystal that is really a metal, and an insulator's response then doesn't apply to it.", "The remaining notes are on the crystal's structure and ground state.", "r²SCAN+rVV10 puts Cu's and Ag's filled d levels too high, so such a compound's gap is typically 0.6 to 1.1 eV too narrow, and can close."], "values": {"static_permittivity": null, "electronic_permittivity": null, "ionic_permittivity": null, "refractive_index": null, "principal_refractive_indices": null, "birefringence": null, "reflectance_below_the_gap": null, "electronic_polarisability_Å3_per_formula_unit": null, "static_permittivity_tensor": null, "electronic_permittivity_tensor": null, "born_charges_e": null, "infrared_active_frequencies_cm-1": null, "permittivity_that_each_adds": null, "other_optical_frequencies_cm-1": null, "highest_polar_longitudinal_frequency_cm-1": null}, "structure": {"cell": {"a": 8.687, "b": 8.952, "c": 12.519}, "sites": [["Ag", "8b", 0.25, 0.25, 0], ["Hg", "4a", 0, 0, 0.2336], ["Sn", "4a", 0, 0, 0.7296], ["Te", "8c", 0, 0.2447, 0.8641], ["Se", "8d", 0.2409, 0, 0.6086]], "relaxed_in": "r²SCAN+rVV10", "starting_structure": "a calculated one from the Open Quantum Materials Database"}, "ground_state": {"method": "r²SCAN+rVV10", "program": "dft", "energy_above_hull_meV_per_atom": 47, "magnetic_order": "none"}, "notes_on_the_results": {"notes": ["No permittivity is given. In r²SCAN+rVV10 the crystal has no gap, so it screens a steady field completely.", "The crystal has no gap in r²SCAN+rVV10, and a separate run found one of 0.15 eV in HSE06. Band gap in HSE06, with spin–orbit coupling: none, or under 0.05 eV, against 0.15 eV without it."]}}